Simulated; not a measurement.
{"formula": "ZrTi3Co2", "space_group": "Cmcm", "property": "Bader charges", "method": {"name": "r²SCAN, with Bader's analysis of the density", "program": "our DFT code", "known_error": "In our tests on over 100 crystals, our DFT code's and VASP's mean charges of an element differed by 0.01 e in the median, and by about 0.3 e at most, in perchlorates, where our DFT code's match a calculation with all the electrons."}, "notes": ["Sites are numbered by element in the order of the structure's list, and are given only where an element's atoms differ by 0.05 e or more.", "A Bader charge is not an oxidation state: in a salt it's usually smaller, and in an alloy it also counts how the atoms share the space.", "Our own script averages the atoms' charges, and gives any maximum of the density on a bond between two like atoms of a non-metal or metalloid to those atoms.", "Electrons between the atoms, as in an electride, count as an atom's unless the density has a maximum there.", "The remaining notes are on the crystal's structure and ground state.", "r²SCAN puts the magnetic metals Cr, Fe and Co too low in energy beside many of their compounds, so one that has been made can seem unstable, most of all where that element is among its competing phases."], "caution": "The crystal's structure or ground state is in some doubt; see the notes after the results.", "values": {"mean_charges_e": {"Zr": 1.02, "Ti": 0.9, "Co": -1.87}, "charges_of_unlike_sites_e": {"Ti1": 0.8, "Ti2": 0.96}, "mean_basin_volumes_Å3": {"Zr": 17.0, "Ti": 12.8, "Co": 19.2}}, "structure": {"cell": {"a": 8.908, "b": 8.003, "c": 5.264}, "sites": [["Zr", "4c", 0, 0.1094, 0.25], ["Ti", "4c", 0, 0.4618, 0.25], ["Ti", "8g", 0.17, 0.7677, 0.25], ["Co", "8e", 0.2616, 0, 0]], "relaxed_in": "r²SCAN", "starting_structure": "a calculated one from the Alexandria database"}, "ground_state": {"method": "r²SCAN", "program": "our DFT code", "energy_above_hull_meV_per_atom": 100, "magnetic_order": "ferrimagnetic"}, "notes_on_the_results": {"notes": ["The remaining notes are on the crystal's structure and ground state.", "DFT often gives a metal weak moments that the real one lacks, so this one's may not be real."]}, "run_times": {"this_property": ["Our DFT code, r²SCAN single point with Bader charges (12 atoms, 480 k-points, spin-polarised): 59 s on 16 vCPUs (AMD EPYC)."]}}